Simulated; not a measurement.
{"formula": "Hf2N2S", "space_group": "Immm", "property": "lattice thermal conductivity", "of": {"temperature_K": 300}, "method": {"name": "the phonons' Boltzmann equation with three-phonon, four-phonon and isotope scattering, and wave-like tunnelling between branches, on forces from r²SCAN", "program": "The DFT code, phono3py 4.13 and FourPhonon 1.3, with our own scripts for the force constants", "known_error": "In our test of r²SCAN near 300 K on 44 crystals that are bonded in three dimensions, it lay typically 13% above single crystals' measured values and 50% above polycrystals', and one in ten was off by a factor of 2."}, "notes": ["The crystal is taken as perfectly ordered, and any mixing of its elements on one kind of site, as in a solid solution, would usually lower the conductivity, and greatly if their masses differ widely.", "The conductivity is a mean over directions, for the perfect lattice as it is at 0 K, whether or not that survives to this temperature.", "The force constants were fitted to the forces in 138 randomly displaced supercells, with Born charges found by perturbation theory with r²SCAN.", "The strongest bonds set the cubic forces' share, which says little of a loosely held atom.", "The carriers' medians are weighted by the heat that each mode carries, and that of the free path needn't be the product of the other two. These medians follow whichever modes still carry the heat, so more scattering can raise them.", "The carriers' speed along a direction is only its part that way, and the figures that name no direction are of the mean.", "Branches are counted from the lowest at each wavevector.", "The phonons' mesh has 2,550 wavevectors, and a listed mode's share of the heat is that of all its equivalent wavevectors together. The modes nearest Γ also stand for the longer waves that the mesh misses, so their shares, and those of the lowest frequencies, depend on the mesh.", "Tunnelling between branches is in the conductivity, and is left out of the shares of the heat and of the medians.", "The grains' walls are taken to scatter every phonon. The values by axis within one grain have the bulk crystal's tunnelling.", "Wavevectors q are in the reciprocal axes of the conventional cell.", "The values leave out spin–orbit coupling.", "The remaining notes are on the crystal's structure and ground state.", "A real form can lie above another if it is made at high pressure or temperature. DFT can also misrank two forms, as r²SCAN puts rutile above anatase, and hcp Co above bcc.", "The gap in r²SCAN is typically 20 to 30% too narrow, by our tests."], "caution": "The crystal's structure or ground state is in some doubt; see the notes after the results.", "structure": {"cell": {"a": 3.504, "b": 4.13, "c": 11.454}, "sites": [["Hf", "4i", 0, 0, 0.174], ["N", "4j", 0.5, 0, 0.2786], ["S", "2b", 0, 0.5, 0.5]], "relaxed_in": "r²SCAN", "starting_structure": "a calculated one from the Materials Project"}, "values": {"conductivity_W_per_m_K": 16, "conductivity_by_axis_W_per_m_K": {"a": 20, "b": 18, "c": 8.7}, "isotopically_pure_conductivity_W_per_m_K": 16, "conductivity_in_100_nm_grains_W_per_m_K": 8.7, "conductivity_by_axis_within_one_100_nm_grain_W_per_m_K": {"a": 12, "b": 11, "c": 3.6}, "frequency_below_which_heat_is_carried_in_100_nm_grains_cm-1": {"50%": 107, "90%": 482}, "percent_of_heat_by_the_lowest_three_branches_in_100_nm_grains": 52, "lattice_thermal_diffusivity_mm2_per_s": 8.1, "isochoric_heat_capacity_MJ_per_m3_K": 1.97, "heat_carriers": {"median_free_path_nm": 80, "median_speed_km_per_s": 2.9, "median_lifetime_ps": 26, "percent_of_heat_capacity_that_carries_half_the_heat": 1.4}, "heat_carriers_along_the_best_direction": {"median_speed_km_per_s": 2.3, "median_lifetime_ps": 21, "percent_of_heat_capacity_that_carries_half_the_heat": 1.1}, "heat_carriers_along_the_worst_direction": {"median_speed_km_per_s": 2.0, "median_lifetime_ps": 55, "percent_of_heat_capacity_that_carries_half_the_heat": 0.23}, "frequency_below_which_heat_is_carried_cm-1": {"50%": 61, "90%": 267}, "percent_of_heat_by_frequency_cm-1": {"0 to 50": 40, "50 to 100": 28, "100 to 150": 11, "150 to 200": 6, "200 to 250": 3, "250 to 300": 1, "300 to 350": 0, "350 to 400": 0, "400 to 450": 2, "450 to 500": 3, "over 500": 5}, "percent_of_heat_by_branch": {"1": 26, "2": 26, "3": 20, "4": 5, "5": 4, "6": 5, "7 to 15": 14}, "modes_that_carry_the_most_heat": [{"branch": 2, "at": "q = (1/17, 0, 1/5)", "equivalent_wavevectors": 4, "frequency_cm-1": 26, "speed_km_per_s": 3.1, "lifetime_ps": 320, "percent_of_heat": 2.5}, {"branch": 2, "at": "q = (1/17, 0, 0)", "equivalent_wavevectors": 2, "frequency_cm-1": 21, "speed_km_per_s": 3.7, "lifetime_ps": 350, "percent_of_heat": 2.3}, {"branch": 1, "at": "q = (1/17, 0, 1/5)", "equivalent_wavevectors": 4, "frequency_cm-1": 24, "speed_km_per_s": 3.5, "lifetime_ps": 230, "percent_of_heat": 2.3}, {"branch": 2, "at": "q = (0, 1/15, 0)", "equivalent_wavevectors": 2, "frequency_cm-1": 21, "speed_km_per_s": 3.8, "lifetime_ps": 360, "percent_of_heat": 2.3}, {"branch": 3, "at": "q = (0, 1/15, 1/5)", "equivalent_wavevectors": 4, "frequency_cm-1": 38, "speed_km_per_s": 4.7, "lifetime_ps": 100, "percent_of_heat": 1.9}, {"branch": 3, "at": "q = (1/17, 1/15, 0)", "equivalent_wavevectors": 4, "frequency_cm-1": 47, "speed_km_per_s": 5.8, "lifetime_ps": 69, "percent_of_heat": 1.8}, {"branch": 3, "at": "q = (0, 1/15, 0)", "equivalent_wavevectors": 2, "frequency_cm-1": 31, "speed_km_per_s": 5.5, "lifetime_ps": 130, "percent_of_heat": 1.8}, {"branch": 1, "at": "q = (0, 0, 1/5)", "equivalent_wavevectors": 2, "frequency_cm-1": 11, "speed_km_per_s": 1.8, "lifetime_ps": 1000, "percent_of_heat": 1.6}], "heat_capacity_weighted_anharmonic_linewidth_percent_of_frequency": 1.5, "cubic_forces_at_classical_thermal_displacements_percent_of_harmonic": 13, "four_phonon_percent_of_heat_carrying_phonons_scattering": 10, "tunnelling_percent_of_conductivity": 1}, "ground_state": {"method": "r²SCAN", "program": "dft", "energy_above_hull_meV_per_atom": 44, "magnetic_order": "none"}, "notes_on_the_results": {"notes": ["The conductivity would be 17% higher without four-phonon scattering, and 2% lower in the relaxation-time approximation.", "Our own correction for the longest sound waves, which phono3py's mesh samples poorly, gives 10% of the conductivity.", "By the fitted force constants, the lowest optical mode at Γ is 101 cm⁻¹, moving the atoms mostly along b, with 92% of its kinetic energy on S; and the lowest mode of the waves that double the cell, at the zone-boundary point q = (0, 0, 1), is 33 cm⁻¹, moving the atoms mostly along b, with 93% of its kinetic energy on Hf. Under 40 cm⁻¹ the fit can be off by tens of cm⁻¹, and can hide a weak instability.", "A separate calculation of its harmonic spectrum, by frozen waves, found no imaginary mode at its own wavevectors.", "The remaining notes are on the crystal's structure and ground state.", "The crystal lies 44 meV per atom above another structure of this formula, one built by analogy with a form of Zr₂N₂S, in space group P6_3/mmc."]}, "run_times": {"this_property": ["Drawing of randomly displaced supercells: 1 s on 4 vCPUs (Intel Xeon).", "r²SCAN single point, 142 runs: from 9 s (20 atoms, 2×2×2 k-mesh) to 34 s (30 atoms, 12 k-points) on 4 vCPUs (AMD EPYC), summing to 41 min.", "r²SCAN DFPT permittivity and Born charges with their ground state (5 atoms, 200 k-points, further k-points of its own for the field's response): 62 s on 4 vCPUs (AMD EPYC).", "phono3py and FourPhonon, phonon Boltzmann transport with three-phonon scattering and randomly sampled four-phonon processes, after a fit of force constants to given forces (5 atoms, 2,550 three-phonon q-points): 5.5 min on 16 vCPUs (AMD EPYC).", "Together these used 4.3 vCPU-hours."]}}